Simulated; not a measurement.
{"formula": "Al2O3", "space_group": "R-3c", "property": "the elastic constants, and the bulk, shear and Young's moduli, in HSE06", "method": {"name": "small strains in HSE06, starting from the crystal as relaxed in HSE06", "program": "dft", "run_in": "HSE06", "as_run": ["The DFT code strained the relaxed crystal in HSE06. Its stresses are corrected for a coarse k-mesh by runs of r²SCAN."], "in_general": "The crystal is relaxed in HSE06, with D3 dispersion if its ground state is in HSE06+D3 or has layers, chains or molecules, and strained slightly along each independent direction, in its magnetic order. Each cell's atoms are relaxed on a coarse k-mesh, and r²SCAN's change of stress on a fine one corrects for that, except in magnetic, correlated or nearly gapless insulators. The moduli are Hill's means at 0 K. The DFT code relaxes the crystal and each strained cell's atoms, and gives the stresses. Our own scripts combine them and fit the constants."}, "notes": ["The DFT code strained the relaxed crystal in HSE06. Its stresses are corrected for a coarse k-mesh by runs of r²SCAN."], "values": {"bulk_modulus_in_HSE06_in_GPa": 258, "shear_modulus_in_HSE06_in_GPa": 164, "Young's_modulus_in_HSE06_in_GPa": 406}, "structure": {"cell": {"a": 4.753, "c": 12.977}, "sites": [["Al", "12c", 0, 0, 0.1481], ["O", "18e", 0.3062, 0, 0.25]], "relaxed_in": "HSE06", "starting_structure": "a measured one from the Crystallography Open Database"}, "notes_on_the_results": {"notes": ["Elastic constants in GPa (atoms relaxed under strains of about 1%, x along a and y in the plane of a and b): C₁₁ = 500, C₁₂ = 166, C₁₃ = 122, C₃₃ = 503, C₄₄ = 149, C₁₄ = 21.1.", "A polycrystal, by Hill's mean: bulk modulus 258 GPa, shear modulus 164 GPa, Young's modulus 406 GPa, Poisson's ratio 0.24.", "Held at the hybrid's lattice and not its own, and with its atoms relaxed, r²SCAN gives a bulk modulus of 260 GPa and a shear modulus of 167 GPa."]}, "run_times": {"this_calculation": ["r²SCAN relaxation in a fixed cell for the elastic constants (10 atoms, 6×6×6 k-mesh, 4 steps): 25 s on 4 vCPUs (Intel Xeon).", "r²SCAN relaxation in a fixed cell for the elastic constants, 4 runs (10 atoms, 6×6×6 k-mesh, 5 steps): 16 to 56 s each on 16 vCPUs (Intel Xeon), summing to 2.5 min.", "HSE06 relaxation in a fixed cell for the elastic constants, 4 runs (10 atoms, 50 k-points, 4 steps): 23 s to 3.3 min each on 16 vCPUs (Intel Xeon), summing to 6.0 min.", "r²SCAN single point for the elastic constants, 8 runs (10 atoms): from 5 s (50 k-points) to 13 s (6×6×6 k-mesh) on 4 vCPUs (Intel Xeon), summing to 73 s.", "Together these used 2.4 vCPU-hours."]}}